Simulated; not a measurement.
{"formula": "YbTaO4", "space_group": "P2/c", "property": "Bader charges", "method": {"name": "r²SCAN, with Bader's analysis of the density", "program": "our DFT code", "known_error": "In our tests on over 100 crystals, our DFT code's and VASP's mean charges of an element differed by 0.01 e in the median, and by about 0.3 e at most, in perchlorates, where our DFT code's match a calculation with all the electrons."}, "notes": ["Sites are numbered by element in the order of the structure's list, and are given only where an element's atoms differ by 0.05 e or more.", "A Bader charge is not an oxidation state: in a salt it's usually smaller, and in an alloy it also counts how the atoms share the space.", "Our own script averages the atoms' charges, and gives any maximum of the density on a bond between two like atoms of a non-metal or metalloid to those atoms.", "The values leave out spin–orbit coupling.", "The remaining notes are on the crystal's structure and ground state.", "r²SCAN binds trivalent Yb too weakly, by about 0.6 eV for each Yb atom beyond its usual error, and divalent YbCl₂ by 0.4, in our tests against measurement. It also puts Yb's filled 4f levels too high, which narrows the gap of a compound of divalent Yb or closes it.", "Beside the open 4f shell of trivalent Ce, Eu or Yb, the gap in r²SCAN usually opens at the 4f levels, and was 4 to 8 times too narrow in our tests on five oxides.", "With spin–orbit coupling a gap in r²SCAN is usually too narrow, so it needn't be nearer the real one than the gap without.", "r²SCAN can choose the wrong magnetic order, or give one to a crystal that really has none."], "caution": "The crystal's structure or ground state is in some doubt; see the notes after the results.", "structure": {"cell": {"a": 5.073, "b": 5.389, "c": 5.248, "beta": 96.17}, "sites": [["Yb", "2e", 0, 0.2346, 0.25], ["Ta", "2f", 0.5, 0.6994, 0.25], ["O", "4g", 0.2502, 0.0778, 0.5942], ["O", "4g", 0.2656, 0.4379, 0.9923]], "relaxed_in": "r²SCAN", "starting_structure": "a calculated one from the Materials Project"}, "values": {"mean_charges_e": {"Yb": 2.23, "Ta": 2.98, "O": -1.3}, "charges_of_unlike_sites_e": {"O1": -1.27, "O2": -1.34}, "mean_basin_volumes_Å3": {"Yb": 11.7, "Ta": 9.3, "O": 12.6}}, "ground_state": {"method": "r²SCAN", "program": "our DFT code", "energy_above_hull_meV_per_atom": 0, "magnetic_order": "ferromagnetic", "kind_of_order_is_decided_in_this_method": false}, "notes_on_the_results": {"notes": ["The remaining notes are on the crystal's structure and ground state.", "The magnetic order is undecided, since the lowest states are too close to rank with confidence.", "The gap depends on the order: in r²SCAN and on the same k-points, another state, with opposed spins and no net moment, has a gap that is 0.11 eV wider."]}, "run_times": {"this_property": ["Our DFT code, r²SCAN single point with Bader charges (12 atoms, 288 k-points, spin-polarised): 56 s on 16 vCPUs (AMD EPYC)."]}}